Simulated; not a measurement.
{"formula": "Li7N2Br", "space_group": "Cmmm", "property": "band gap", "method": {"name": "HSE06, without phonons or spin–orbit coupling, but for the values that name the coupling", "program": "dft", "known_error": "In our tests on 150 semiconductors to which it gave 1 to 4 eV, HSE06 missed the measured gap by 0.3 eV on average, and was up to about 1 eV too narrow in ionic ones."}, "notes": ["Coordinates of k are in the reciprocal axes of the conventional cell."], "structure": {"cell": {"a": 6.413, "b": 10.597, "c": 3.849}, "sites": [["Li", "2a", 0, 0, 0], ["Li", "4j", 0, 0.1876, 0.5], ["Li", "8p", 0.1911, 0.3423, 0], ["N", "4i", 0, 0.1863, 0], ["Br", "2c", 0.5, 0, 0.5]], "relaxed_in": "r²SCAN", "starting_structure": "a calculated one from the Alexandria database"}, "values": {"band_gap_eV": 2.66, "gap_type": "indirect", "valence_top_at": "zone-boundary point k = (0, 0, 0.5)", "conduction_bottom_at": "Γ", "least_direct_gap_eV": 2.97, "least_direct_gap_at": "Γ", "band_gap_with_spin_orbit_eV": 2.66}, "ground_state": {"method": "r²SCAN", "program": "dft", "energy_above_hull_meV_per_atom": 4, "band_gap_eV": 2.13, "magnetic_order": "none"}, "notes_on_the_results": {"notes": ["Spin–orbit coupling doesn't change the gap in r²SCAN on this structure, and so is taken not to change HSE06's."]}, "run_times": {"this_property": ["HSE06 single point with band energies (10 atoms, 90 k-points, bands at 4 k-points): 9 s on 16 vCPUs (AMD EPYC).", "r²SCAN+SOC single point with band energies (10 atoms, 72 k-points, with a search for the band edges over many further k-points): 6 s on 16 vCPUs (AMD EPYC).", "Together these used 4.0 vCPU-minutes.", "Of these, the runs added for a study of the band edges with spin–orbit coupling (methods run: r²SCAN+SOC) used 96 vCPU-seconds.", "A calculation may also rest on runs that weren't added for it."]}}